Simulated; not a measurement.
{"series": "Capture at the (+1/0) level of B_Ga in wurtzite GaN, alone and with a neighbouring defect", "what_changes": "the neighbour", "about": "These values are gathered from the members' own records, and the series may have further members that aren't given here. A pair of members is compared in the methods that have both. The methods disagree on it if two put it in opposite orders, each by more than any stated margin, and it's otherwise too close to tell if one is within that margin. Signs are counted likewise. A percentage is null where the mean size is within the margin. Agreement between methods doesn't show that they're right.", "quantities": [{"quantity": "the level above the valence band, in eV", "methods_and_checks": ["DFT, in supercells of 120 to 224 sites, with the screened hybrid HSE06, r²SCAN with 1/ε∞ of exact exchange (DD-r²SCAN), the middle-range hybrid HISS and plain r²SCAN. Each has its own band edges and its own curves, along the line between the two charges' minima. A small v is a vacancy. HSE06's levels passed their lab check, missing 55 measured ones, mostly in Si, Ge and GaN, by 0.13 eV on average (10% of the gap), while HISS's and r²SCAN's failed it. HSE06's differences within a host missed by 0.14 eV, nearly their own mean size, its only three in oxides were about 0.4 eV too shallow, and no gate oxide or silicon nitride was checked."], "members": [{"member": "B_Ga", "note": "Its own record has further notes. It's outside the gap in r²SCAN.", "DD-r²SCAN": 0.44, "HISS": 0.63, "r²SCAN": -0.4}, {"member": "B_Ga–v_Ga", "note": "Its own record has further notes. The search for starts, in HSE06 or r²SCAN, met a state well under its own lowest B_Ga–v_Ga(+1), at this charge or another, in which the host had rearranged further or another defect had formed. That state wasn't taken as a start.", "HISS": 1.29}, {"member": "B_Ga–B_Ga", "note": "Its own record has further notes.", "DD-r²SCAN": 1.27, "HISS": 1.43, "r²SCAN": 0.44}, {"member": "B_Ga–N_i", "note": "Its own record has further notes.", "DD-r²SCAN": 1.74, "HISS": 1.86, "r²SCAN": 0.97}, {"member": "B_Ga–F_i", "note": "Its own record has further notes. The search for starts, in HSE06 or r²SCAN, met a state well under its own lowest B_Ga–F_i(+1), at this charge or another, in which the host had rearranged further or another defect had formed. That state wasn't taken as a start.", "DD-r²SCAN": 1.32, "HISS": 1.51, "r²SCAN": 0.41}, {"member": "Al_Ga–B_Ga", "note": "Its own record has further notes. It's outside the gap in r²SCAN.", "HISS": 0.7}, {"member": "B_Ga–P_N", "note": "+1 is never the stable charge.", "r²SCAN": 0.02}, {"member": "B_Ga–Ca_Ga", "note": "Its own record has further notes. The search for starts, in HSE06 or r²SCAN, met a state well under its own lowest B_Ga–Ca_Ga(+1), at this charge or another, in which the host had rearranged further or another defect had formed. That state wasn't taken as a start.", "HISS": 0.39}, {"member": "B_Ga–Sc_Ga", "note": "Its own record has further notes. It's outside the gap in r²SCAN.", "DD-r²SCAN": 0.79, "r²SCAN": -0.07}, {"member": "B_Ga–Mn_Ga", "HISS": 0.88, "r²SCAN": 0.8}, {"member": "B_Ga–Fe_Ga", "note": "Its own record has further notes.", "HISS": 0.71, "r²SCAN": 0.06}, {"member": "As_N–B_Ga", "HISS": 0.9}, {"member": "B_Ga–Cd_Ga", "note": "Its own record has further notes. It's outside the gap in r²SCAN. The search for starts, in HSE06 or r²SCAN, met a state well under its own lowest B_Ga–Cd_Ga(+1), at this charge or another, in which the host had rearranged further or another defect had formed. That state wasn't taken as a start.", "DD-r²SCAN": 0.26}, {"member": "B_Ga–In_Ga", "note": "Its own record has further notes. It's outside the gap in r²SCAN.", "DD-r²SCAN": 0.54, "HISS": 0.73}]}, {"quantity": "the mean of the two charges' relaxation energies, in eV", "methods_and_checks": ["DFT, in supercells of 120 to 224 sites, with the screened hybrid HSE06, r²SCAN with 1/ε∞ of exact exchange (DD-r²SCAN), the middle-range hybrid HISS and plain r²SCAN. Each has its own band edges and its own curves, along the line between the two charges' minima. A small v is a vacancy. These missed their lab check: 20 in HSE06, mostly in GaN, were too large by 0.17 eV on average (53% of their mean), as an offset and not a factor, though changes within a host were good to 28%."], "members": [{"member": "B_Ga", "note": "Its own record has further notes. HSE06's, DD-r²SCAN's, HISS's and r²SCAN's rest on an extended curve."}, {"member": "B_Ga–v_Ga", "note": "Its own record has further notes. In HSE06, DD-r²SCAN and HISS B_Ga–v_Ga(0) changes its electronic state on the way to the conduction band, probably as its remaining hole hops to the carrier's atom.", "HISS": 0.67, "r²SCAN": 0.31}, {"member": "B_Ga–B_Ga", "note": "Its own record has further notes. r²SCAN's rests on an extended curve.", "HISS": 0.87, "r²SCAN": 0.71}, {"member": "B_Ga–N_i", "note": "Its own record has further notes. r²SCAN's rests on an extended curve.", "DD-r²SCAN": 1.2, "HISS": 1.29}, {"member": "B_Ga–F_i", "note": "Its own record has further notes. HSE06's, DD-r²SCAN's, HISS's and r²SCAN's rest on an extended curve.", "HISS": 2.18}, {"member": "Al_Ga–B_Ga", "note": "Its own record has further notes. HSE06's, DD-r²SCAN's, HISS's and r²SCAN's rest on an extended curve.", "HISS": 1.63}, {"member": "B_Ga–P_N", "note": "+1 is never the stable charge. HSE06's, DD-r²SCAN's, HISS's and r²SCAN's rest on an extended curve.", "DD-r²SCAN": 0.63, "HISS": 0.81}, {"member": "B_Ga–Ca_Ga", "note": "Its own record has further notes. HSE06's and DD-r²SCAN's rest on an extended curve.", "DD-r²SCAN": 0.6, "HISS": 0.72}, {"member": "B_Ga–Sc_Ga", "note": "Its own record has further notes. HSE06's, DD-r²SCAN's, HISS's and r²SCAN's rest on an extended curve.", "HISS": 1.58}, {"member": "B_Ga–Mn_Ga", "DD-r²SCAN": 0.63, "HISS": 0.64, "r²SCAN": 0.59}, {"member": "B_Ga–Fe_Ga", "note": "Its own record has further notes. HSE06's, DD-r²SCAN's, HISS's and r²SCAN's rest on an extended curve.", "HISS": 1.29}, {"member": "As_N–B_Ga", "note": "r²SCAN's rests on an extended curve.", "DD-r²SCAN": 0.67, "HISS": 0.8}, {"member": "B_Ga–Cd_Ga", "note": "Its own record has further notes. HSE06's and DD-r²SCAN's rest on an extended curve.", "DD-r²SCAN": 0.38, "HISS": 0.53, "r²SCAN": 0.17}, {"member": "B_Ga–In_Ga", "note": "Its own record has further notes. HSE06's, DD-r²SCAN's, HISS's and r²SCAN's rest on an extended curve.", "HISS": 1.61}]}, {"quantity": "the classical barrier to capturing an electron, in eV, where the level is in the gap and the curves give one under 2.5", "methods_and_checks": ["DFT, in supercells of 120 to 224 sites, with the screened hybrid HSE06, r²SCAN with 1/ε∞ of exact exchange (DD-r²SCAN), the middle-range hybrid HISS and plain r²SCAN. Each has its own band edges and its own curves, along the line between the two charges' minima. A small v is a vacancy. These missed their lab check: half of 16 in HSE06 were 0.12 to 2.3 eV where the measured activation energy is under 0.09, so a high one doesn't show that the real capture is slow."], "members": [{"member": "B_Ga", "note": "Its own record has further notes. HSE06's is over 2.5."}, {"member": "B_Ga–v_Ga", "note": "Its own record has further notes. HSE06's is 1.4 to over 2.5, by whether the extension is straight or follows the carrier's eigenvalue, whose 1.4 is usually the nearer. In HSE06 B_Ga–v_Ga(0) changes its electronic state on the way to the conduction band, probably as its remaining hole hops to the carrier's atom."}, {"member": "B_Ga–B_Ga", "note": "Its own record has further notes."}, {"member": "B_Ga–N_i", "note": "Its own record has further notes. HSE06's is not found, as the level stops moving."}, {"member": "B_Ga–F_i", "note": "Its own record has further notes. HSE06's is not found, as the level stops moving. In HSE06 the carrier moves to other atoms on the way to the conduction band, and the curves follow it."}, {"member": "Al_Ga–B_Ga", "note": "Its own record has further notes. HSE06's is over 2.5."}, {"member": "B_Ga–P_N", "note": "+1 is never the stable charge. r²SCAN's rests on an extended curve."}, {"member": "B_Ga–Ca_Ga", "note": "Its own record has further notes. HSE06's and DD-r²SCAN's rest on an extended curve."}, {"member": "B_Ga–Sc_Ga", "note": "Its own record has further notes. HSE06's is over 2.5."}, {"member": "B_Ga–Mn_Ga", "note": "HSE06's, DD-r²SCAN's, HISS's and r²SCAN's rest on an extended curve."}, {"member": "B_Ga–Fe_Ga", "note": "Its own record has further notes. HSE06's is over 2.5."}, {"member": "As_N–B_Ga"}, {"member": "B_Ga–Cd_Ga", "note": "Its own record has further notes. HSE06's is over 2.5."}, {"member": "B_Ga–In_Ga", "note": "Its own record has further notes. HSE06's is over 2.5."}]}, {"quantity": "the classical barrier to capturing a hole, in eV, where the level is in the gap and the curves give one under 2.5", "methods_and_checks": ["DFT, in supercells of 120 to 224 sites, with the screened hybrid HSE06, r²SCAN with 1/ε∞ of exact exchange (DD-r²SCAN), the middle-range hybrid HISS and plain r²SCAN. Each has its own band edges and its own curves, along the line between the two charges' minima. A small v is a vacancy. These missed their lab check: half of 16 in HSE06 were 0.12 to 2.3 eV where the measured activation energy is under 0.09, so a high one doesn't show that the real capture is slow."], "members": [{"member": "B_Ga", "note": "Its own record has further notes. HSE06's, DD-r²SCAN's and HISS's rest on an extended curve."}, {"member": "B_Ga–v_Ga", "note": "Its own record has further notes. HSE06's rests on an extended curve.", "DD-r²SCAN": 0.09, "r²SCAN": 0.03}, {"member": "B_Ga–B_Ga", "note": "Its own record has further notes. HSE06's, DD-r²SCAN's and r²SCAN's rest on an extended curve.", "DD-r²SCAN": 0.06, "HISS": 0.09, "r²SCAN": 0.03}, {"member": "B_Ga–N_i", "note": "Its own record has further notes. HSE06's, DD-r²SCAN's, HISS's and r²SCAN's rest on an extended curve.", "DD-r²SCAN": 0.09, "HISS": 0.07, "r²SCAN": 0.01}, {"member": "B_Ga–F_i", "note": "Its own record has further notes. HSE06's, DD-r²SCAN's, HISS's and r²SCAN's rest on an extended curve."}, {"member": "Al_Ga–B_Ga", "note": "Its own record has further notes. HSE06's, DD-r²SCAN's and HISS's rest on an extended curve."}, {"member": "B_Ga–P_N", "note": "+1 is never the stable charge. HSE06's, DD-r²SCAN's, HISS's and r²SCAN's rest on an extended curve.", "DD-r²SCAN": 0.0, "HISS": 0.0, "r²SCAN": 0.07}, {"member": "B_Ga–Ca_Ga", "note": "Its own record has further notes. HSE06's and DD-r²SCAN's rest on an extended curve.", "DD-r²SCAN": 0.02, "HISS": 0.04}, {"member": "B_Ga–Sc_Ga", "note": "Its own record has further notes. DD-r²SCAN's and HISS's rest on an extended curve."}, {"member": "B_Ga–Mn_Ga", "note": "r²SCAN's rests on an extended curve.", "HISS": 0.06, "r²SCAN": 0.04}, {"member": "B_Ga–Fe_Ga", "note": "Its own record has further notes. HSE06's, DD-r²SCAN's, HISS's and r²SCAN's rest on an extended curve."}, {"member": "As_N–B_Ga", "note": "HSE06's, DD-r²SCAN's, HISS's and r²SCAN's rest on an extended curve.", "DD-r²SCAN": 0.06, "HISS": 0.02, "r²SCAN": 0.02}, {"member": "B_Ga–Cd_Ga", "note": "Its own record has further notes. HSE06's and DD-r²SCAN's rest on an extended curve.", "DD-r²SCAN": 0.0, "HISS": 0.04}, {"member": "B_Ga–In_Ga", "note": "Its own record has further notes. HSE06's, DD-r²SCAN's and HISS's rest on an extended curve."}]}]}